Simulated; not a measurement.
{"property": "XPS core-level shifts at a defect", "host": "orthorhombic Si₂N₂O", "formula": "Si2N2O", "space_group": "Cmc2_1", "defect": "a vacancy of N next to an interstitial H", "symbol": "v_N–H_i(-2)", "charge": -2, "series": ["Core-level shifts of the host's atoms around an interstitial guest next to a vacancy of N in orthorhombic Si₂N₂O"], "method": "Every value is calculated by DFT, and not measured, in the plane-wave PAW program VASP 6.6.1. The cell has 160 sites, on a lattice from r²SCAN in our DFT code, with one mean-value k-point, a cutoff of 410 eV and the PAW files H, N, O and Si_GW. The start is the lowest state of this charge in an earlier search of many sites, shapes and spins, in r²SCAN and HSE06. Its relaxation is in the meta-GGA r²SCAN, as a closed shell. That state's bonds, charges and core levels are used to choose at most three atoms, within 5.5 Å of the defect. On that structure, r²SCAN, the screened hybrid HSE06 and the GGA PBEsol give each one's binding energy as the difference of two total energies (ΔSCF), without and with a whole core hole. Its electron leaves the cell, the valence electrons relax, and the atoms and the other core electrons are held. The hole has no spin, and there is no spin–orbit coupling. Such an energy holds a constant of the PAW file, so only its shift is given, from a reference in the same supercell. Our own code aligns each cell with the perfect one by its far atoms' core levels, and takes out the potential of a charged defect's images, as Kumagai and Oba's point charges (Phys. Rev. B 89, 195205) in the crystal's calculated static permittivity. Bader charges are from critic2, with the smooth valence density summed in the whole density's basins, so they can differ from all-electron ones. The warm-ups start from neutral atoms' density, which in a charged cell draws a harmless warning from VASP's mixer (BRMIX).", "definitions": "A positive shift is to a higher binding energy. It's that between two peaks of one sample, with one Fermi level, in the limit of few defects. A defect that moves the Fermi level also moves all the peaks together, which isn't counted. A charged defect's own potential is counted, with no screening by free carriers or by a nearby defect of the other sign. The initial-state part is from the Kohn–Sham core level in the ground state, and the screening part is the rest, which is negative where the electrons screen the hole better than at the reference. The final state is the one that an SCF with a closed shell reached, and there are no satellites, widths or intensities. Few atoms lie beside a dilute defect, so a shift doesn't show that its peak could be seen. A small v is a vacancy.", "lab_check": "This method missed its lab check, whose mark was a mean miss of 25%. On 36 shifts of a host's atom with one or two known bonds changed, r²SCAN's mean miss was 0.63 eV, or 56% of the measured shifts' mean size (59% in HSE06 and 52% in PBEsol). Of the 34 that were measured at 0.3 eV or more, it gave 33 the right sign and 1 almost no shift, but it gave the smaller shift of Si–H in silicon the wrong sign. All are lines of O, C, Si, Ge or As, so no metal's line was checked, and none was measured at a lone defect in a bulk crystal. They are of the same bond at a surface, at an interface or in a film, where its strain, screening and charge differ. Our shift was too large in 13 of the 14 where our defect was charged (mostly O–H), and too small in 15 of the 22 where it was neutral. On 6 shifts between two forms of a guest, mostly in heavily doped or implanted samples, r²SCAN's mean miss was 2.55 eV (89%), with every sign right. Most of that miss is from two shifts in SiO₂ between forms of opposite charge, which it made about 2.5 times too large.", "known_error": "In our tests in r²SCAN, a cell about twice as large moved 35 shifts at 16 charged defects by a mean 0.02 eV (1.5% of their mean size) and at most 0.08, and 12 shifts at 6 neutral ones by a mean 0.04 eV (6%) and at most 0.15, at a deep defect in silicon. A cutoff of 600 eV with harder PAW files for the light elements moved 20 shifts by a mean 0.01 eV (0.7%). Like atoms' core levels in the perfect cells differ by up to 0.04 eV, and mostly by under 0.01, so a shift of under 0.1 eV means little. Searching 61 defects again, with three times the random moves, found a lower state at 7 of their 183 stable charges (4%).", "notes": ["H has no core level.", "In our tests on a few gas molecules, the frozen core of this PAW file for Si made Si 2p shifts about 10% larger than all-electron ΔSCF's in PySCF with bonds to F or Cl, and about 20% with bonds to O."], "lines": [{"line": "Si 2p", "atom": "Si2", "which": "the Si whose bonds the defect changes most, or one of several such, which is on or near a site of its own, 1.1 Å from the nearest part of the defect", "neighbours_in_r²SCAN": "1 H at 1.56 Å, 1 O at 1.78 Å, 2 N at 1.93 to 2.01 Å and 2 Si at 2.35 to 2.38 Å", "Bader_charge_in_r²SCAN_e": 2.65, "against": "the line of Si in the perfect crystal", "shift_eV": {"r²SCAN": -3.1, "HSE06": -3.02, "PBEsol": -2.94}, "agreement_between_methods": "The three methods agree on the sign. They span 0.16 eV, or 5% of their mean size.", "parts_in_r²SCAN_eV": {"initial_state": -2.38, "screening": -0.72}, "alignment_and_images_included_in_r²SCAN_eV": -1.07, "reference_sites_in_r²SCAN": [{"neighbours": "1 O at 1.63 Å and 3 N at 1.72 to 1.73 Å", "Bader_charge_e": 3.13}]}, {"line": "O 1s", "atom": "O5", "which": "of the O at and around the defect, the one with the largest initial-state shift, which is on or near a site of its own, 2.4 Å from the nearest part of the defect", "neighbours_in_r²SCAN": "2 Si at 1.59 to 1.78 Å", "Bader_charge_in_r²SCAN_e": -1.62, "against": "the line of O in the perfect crystal", "shift_eV": {"r²SCAN": -2.79, "HSE06": -2.79, "PBEsol": -2.67}, "agreement_between_methods": "The three methods agree on the sign. They span 0.12 eV, or 4% of their mean size.", "parts_in_r²SCAN_eV": {"initial_state": -2.35, "screening": -0.44}, "alignment_and_images_included_in_r²SCAN_eV": -1.04, "reference_sites_in_r²SCAN": [{"neighbours": "2 Si at 1.63 Å", "Bader_charge_e": -1.64}]}, {"line": "N 1s", "atom": "N8", "which": "of the N at and around the defect, the one with the largest initial-state shift, which is on or near a site of its own, 2.5 Å from the nearest part of the defect", "neighbours_in_r²SCAN": "3 Si at 1.68 to 1.93 Å", "Bader_charge_in_r²SCAN_e": -2.27, "against": "the line of N in the perfect crystal", "shift_eV": {"r²SCAN": -2.48, "HSE06": -2.49, "PBEsol": -2.38}, "agreement_between_methods": "The three methods agree on the sign. They span 0.11 eV, or 4% of their mean size.", "parts_in_r²SCAN_eV": {"initial_state": -2.16, "screening": -0.32}, "alignment_and_images_included_in_r²SCAN_eV": -1.04, "reference_sites_in_r²SCAN": [{"neighbours": "3 Si at 1.72 to 1.73 Å", "Bader_charge_e": -2.31}]}], "structure_in_r²SCAN": {"shape": "One H lies between the sites, with 1 Si at 1.56 Å. A 3-fold site of N is empty, 1.55 Å from the H. Of the host's other atoms, these have drawn together: Si–Si from 3.04 to 2.35 Å and Si–Si from 2.94 to 2.38 Å.", "largest_force_eV_per_Å": 0.02, "triplet_above_the_closed_shell_at_this_structure_and_k_point_eV": 2.76, "nearest_and_most_shifted_atoms": {"columns": "atom, x, y and z (Å from the defect's middle), Bader charge (e), and initial-state shift (eV; N 1s, O 1s and Si 2p) from its own site in the perfect crystal, or for one of the defect's own atoms from its reference", "rows": ["H1 0.593 -0.184 -0.467 -0.67 –", "Si2 -0.222 1.101 -0.105 +2.65 -2.38", "Si3 -1.566 -0.800 -0.402 +1.81 -2.41", "Si4 -0.121 0.205 2.096 +1.80 -2.37", "O5 1.286 2.043 -0.003 -1.62 -2.35", "O6 1.360 -0.430 -2.706 -1.64 -1.42", "Si7 -0.217 0.010 -2.748 +3.12 -1.71", "N8 -0.500 1.491 -1.979 -2.27 -2.16", "N9 -1.074 -2.375 0.419 -2.28 -1.22", "N10 -1.188 2.757 0.490 -2.25 -1.87", "N11 -1.260 -1.195 -2.094 -2.32 -1.74", "N12 -1.122 -1.088 2.873 -2.30 -1.33", "O13 -3.184 -0.812 -0.075 -1.66 -1.57", "N14 3.263 0.183 0.489 -2.31 -1.05", "Si15 2.816 1.694 -0.279 +3.11 -1.39", "N16 -0.605 1.608 3.013 -2.32 -1.73"]}, "primitive_cell_Å": ["0.0000 0.0000 4.8559", "4.4423 2.7505 0.0000", "-4.4423 2.7505 0.0000"], "supercell_matrix": [[-2, 2, 1], [-2, -2, -1], [0, -2, 1]], "nearest_image_Å": 13.5}, "run_times": ["r²SCAN relaxation in VASP, with core levels and a triplet's single point (160 atoms): 1,446 s on 16 vCPUs (AMD EPYC).", "r²SCAN relaxation of the perfect cell in VASP, with core levels (160 atoms): 292 s on 16 vCPUs (AMD EPYC).", "r²SCAN single point in VASP, and its Bader charges in critic2, 2 runs (160 atoms): 275 to 393 s each on 16 vCPUs (AMD EPYC).", "r²SCAN single points without a core hole and with each, in VASP, from a semilocal warm-up, 4 runs (160 atoms): 330 to 745 s each on 16 vCPUs (AMD EPYC, Intel Xeon).", "HSE06 single point without a core hole, in VASP, from a semilocal warm-up, 2 runs (160 atoms): 838 to 912 s each on 16 vCPUs (AMD EPYC, Intel Xeon).", "HSE06 single point with a core hole, in VASP, from a semilocal warm-up, 6 runs (160 atoms): 564 to 1,152 s each on 16 vCPUs (AMD EPYC, Intel Xeon).", "PBEsol single points without a core hole and with each, in VASP, from a semilocal warm-up, 4 runs (160 atoms): 149 to 270 s each on 16 vCPUs (AMD EPYC, Intel Xeon).", "PBEsol single point without a core hole, in VASP, from a semilocal warm-up (160 atoms): 70 s on 16 vCPUs (AMD EPYC)."]}